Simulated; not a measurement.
{"material": "amorphous Sc₀.₉Al₀.₁O₁.₅ on monolayer MoS₂", "family": "amorphous insulators on monolayer channels", "design": {"channel": "MoS2", "host": "Sc", "guest": "Al", "share": 0.1, "nitrogen": 0}, "what": "one cell of amorphous Sc₀.₉Al₀.₁O₁.₅", "formula": "Al4Sc38O63", "method": "Quenched from the melt with the learned potential PET-MAD, which also gave the vibrations, and relaxed with its cell in r²SCAN (our DFT code). The gap with vibrations is from one snapshot, so its difference from the gap at rest is noisy. A gap is at Γ. It passes over one filled level for every 20 anions, and up to as many empty ones that are spread over fewer than ten atoms. The number of empty levels that are passed over is 1 in r²SCAN, 0 in HSE06, and in dielectric-dependent PBE0 0 at rest and 0 in the snapshot. So those four gaps may not all end on the same level. With no empty level passed over in each, and the same filled ones, the gaps would be 4.16, 5.38, 6.05 and 5.94 eV. Our DFT code is version 0.2.0, and VASP is version 6.6.1, in our patched build r10. PET-MAD gives forces in two ways, as the gradient of its energy and by a quicker direct prediction, which needn't agree with it. This cell was quenched with the gradient, and the glasses in the method's own check against measurements with the direct forces. The optical permittivity is from r²SCAN in VASP.", "check_against_measurements": {"summary": "This method failed its check, against 20 barriers for holes by photoemission on MoS₂ and WS₂ of one or more layers. A change of insulator was 1.31 eV off (root mean square), where 0.5 was allowed and predicting no change gives 1.28. The values were 1.0 eV off, and the worst, one each of TiO₂ and ZnO, 2.5 eV. Three changes of channel on silica were 0.95 eV off, against 0.57. Six conduction edges by internal photoemission were from 0.4 eV too low to 1.4 eV too high. These figures are from before hydrogen was tethered to the anions in the melt. The channel's gap, which the barrier for electrons subtracts, is unchecked, as are the density, the permittivity and the bonds.", "properties": {}}, "caveats": ["By our own rule, a cell is partly crystallised if its cations' strongest Bragg peak is over half a perfect crystal's. Glassy ones have 0.15 to 0.4 of it, and some lie between.", "The hybrid's gaps of these glasses can miss those of real films by about 2 eV either way. Silica's is 9.9 eV against a measured 8.9 (Afanas'ev and Stesmans, 2000)."], "quench_ps": 14.1, "partly_crystallised": false, "density_g_cm3": 3.7, "optical_permittivity_zz": 4.145, "gap_ev": {"r2scan": 4.318, "hse06": 5.376, "dielectric_dependent_pbe0": 6.052, "dielectric_dependent_pbe0_with_vibrations": 5.937}, "cations": {"Al": {"anions_around": 4.5, "median_bond_angstrom": 1.796}, "Sc": {"anions_around": 6.079, "median_bond_angstrom": 2.119}}, "largest_force_left_ev_angstrom": 0.024, "structure_from_learned_potential": {"lattice_angstrom": [[10.836, 0.0, 0.0], [0.0, 10.836, 0.0], [0.0, 0.0, 10.836]], "sites_fractional": [["O", 0.15, 0.8596, 0.0726], ["Al", 0.98, 0.2144, 0.1446], ["Sc", 0.5732, 0.7812, 0.6683], ["Sc", 0.4404, 0.5037, 0.0964], ["Sc", 0.1595, 0.6326, 0.5435], ["Sc", 0.9968, 0.4194, 0.5315], ["O", 0.1767, 0.1814, 0.9101], ["O", 0.9608, 0.6101, 0.5717], ["O", 0.819, 0.4351, 0.0411], ["O", 0.6622, 0.7252, 0.8514], ["O", 0.5054, 0.0648, 0.4436], ["O", 0.1363, 0.7271, 0.7344], ["Sc", 0.1107, 0.0102, 0.9827], ["Sc", 0.2209, 0.7059, 0.1365], ["O", 0.9371, 0.1084, 0.4611], ["Sc", 0.702, 0.5457, 0.9455], ["Al", 0.0428, 0.8712, 0.7595], ["Sc", 0.5564, 0.0401, 0.8494], ["Al", 0.4076, 0.0408, 0.0716], ["Sc", 0.7876, 0.1983, 0.3927], ["O", 0.5555, 0.5835, 0.3516], ["O", 0.0254, 0.9607, 0.6244], ["O", 0.5974, 0.3652, 0.5919], ["O", 0.9548, 0.9489, 0.8898], ["O", 0.2575, 0.0739, 0.1162], ["Sc", 0.5406, 0.5096, 0.7082], ["Sc", 0.763, 0.308, 0.6866], ["O", 0.8928, 0.6241, 0.9288], ["O", 0.5164, 0.0933, 0.1779], ["Sc", 0.4866, 0.7341, 0.9295], ["O", 0.5053, 0.5305, 0.8994], ["O", 0.6305, 0.3108, 0.3382], ["Sc", 0.6373, 0.9504, 0.1395], ["O", 0.8267, 0.3627, 0.4953], ["O", 0.2834, 0.0005, 0.6118], ["Sc", 0.8573, 0.0355, 0.6104], ["O", 0.7108, 0.9726, 0.9517], ["Sc", 0.2922, 0.1096, 0.7686], ["Sc", 0.2921, 0.5187, 0.8449], ["O", 0.5785, 0.3725, 0.0698], ["O", 0.4677, 0.8894, 0.7793], ["O", 0.3233, 0.6513, 0.9896], ["O", 0.3459, 0.323, 0.2214], ["Sc", 0.2973, 0.8277, 0.7022], ["Sc", 0.4676, 0.218, 0.3126], ["O", 0.7211, 0.893, 0.6033], ["O", 0.8524, 0.2583, 0.2291], ["O", 0.7018, 0.1505, 0.5642], ["O", 0.096, 0.3327, 0.155], ["Sc", 0.394, 0.6725, 0.3821], ["Sc", 0.8223, 0.729, 0.5741], ["O", 0.8076, 0.7753, 0.3881], ["O", 0.7974, 0.8223, 0.1321], ["O", 0.9519, 0.2177, 0.9824], ["Sc", 0.2125, 0.4279, 0.3151], ["Sc", 0.8898, 0.92, 0.2622], ["O", 0.5909, 0.6372, 0.0861], ["Sc", 0.1219, 0.1064, 0.5248], ["Sc", 0.9901, 0.4923, 0.0389], ["O", 0.741, 0.0273, 0.301], ["O", 0.6715, 0.1943, 0.8505], ["O", 0.1014, 0.464, 0.8942], ["Sc", 0.674, 0.6883, 0.2476], ["O", 0.2714, 0.7717, 0.5201], ["O", 0.3054, 0.8218, 0.2814], ["O", 0.1579, 0.4908, 0.664], ["O", 0.0566, 0.6126, 0.1541], ["O", 0.3407, 0.3914, 0.9781], ["O", 0.6683, 0.6196, 0.5969], ["O", 0.4058, 0.2678, 0.484], ["Sc", 0.1672, 0.9473, 0.2418], ["Sc", 0.0481, 0.2852, 0.813], ["Sc", 0.8223, 0.8056, 0.922], ["Sc", 0.2494, 0.2627, 0.0681], ["O", 0.1931, 0.9447, 0.8241], ["O", 0.5765, 0.8412, 0.2728], ["O", 0.9026, 0.7727, 0.7444], ["O", 0.0074, 0.053, 0.1691], ["O", 0.3906, 0.3968, 0.7375], ["O", 0.9304, 0.4055, 0.717], ["O", 0.0377, 0.822, 0.3092], ["O", 0.6785, 0.4267, 0.8058], ["O", 0.3055, 0.5223, 0.4677], ["Sc", 0.9573, 0.6505, 0.3077], ["Sc", 0.2825, 0.364, 0.5821], ["Al", 0.5329, 0.1948, 0.5659], ["Sc", 0.5213, 0.3202, 0.9001], ["O", 0.2197, 0.0523, 0.3817], ["O", 0.4821, 0.9053, 0.024], ["O", 0.4737, 0.1438, 0.7092], ["O", 0.3189, 0.5723, 0.23], ["O", 0.1721, 0.2215, 0.6754], ["O", 0.425, 0.1408, 0.9405], ["Sc", 0.8295, 0.1099, 0.9035], ["Sc", 0.6342, 0.9281, 0.4279], ["O", 0.4177, 0.6675, 0.7308], ["O", 0.792, 0.5376, 0.2883], ["Sc", 0.6678, 0.4694, 0.4497], ["Sc", 0.352, 0.941, 0.4519], ["Sc", 0.9965, 0.5877, 0.7664], ["Sc", 0.7265, 0.3849, 0.1852], ["O", 0.1374, 0.3132, 0.4556], ["O", 0.498, 0.8169, 0.5039], ["O", 0.0742, 0.5389, 0.391], ["O", 0.8967, 0.1662, 0.7392]]}, "structure_after_r2scan": {"lattice_angstrom": [[10.84, -0.146, -0.009], [-0.146, 10.68, -0.121], [-0.009, -0.121, 10.95]], "sites_fractional": [["O", 0.1467, 0.8527, 0.0725], ["Al", 0.9791, 0.2182, 0.143], ["Sc", 0.574, 0.7802, 0.6656], ["Sc", 0.4413, 0.5042, 0.0987], ["Sc", 0.1599, 0.6313, 0.5419], ["Sc", 0.9967, 0.4174, 0.5304], ["O", 0.1715, 0.1813, 0.9121], ["O", 0.9602, 0.6105, 0.5668], ["O", 0.8124, 0.4538, 0.0547], ["O", 0.6634, 0.7255, 0.8521], ["O", 0.507, 0.0624, 0.4444], ["O", 0.1346, 0.7299, 0.7272], ["Sc", 0.1158, 0.0036, 0.9829], ["Sc", 0.2211, 0.7016, 0.1361], ["O", 0.9371, 0.1099, 0.4605], ["Sc", 0.7005, 0.5501, 0.9484], ["Al", 0.0428, 0.8746, 0.7551], ["Sc", 0.5585, 0.0407, 0.8529], ["Al", 0.4103, 0.041, 0.072], ["Sc", 0.7874, 0.1987, 0.3927], ["O", 0.5535, 0.5778, 0.3474], ["O", 0.0238, 0.9617, 0.6221], ["O", 0.5977, 0.3628, 0.5937], ["O", 0.9573, 0.9538, 0.8868], ["O", 0.2599, 0.0699, 0.1143], ["Sc", 0.5418, 0.5075, 0.7099], ["Sc", 0.7628, 0.3086, 0.6887], ["O", 0.8964, 0.6258, 0.9249], ["O", 0.5176, 0.0924, 0.1807], ["Sc", 0.4871, 0.7339, 0.9262], ["O", 0.5051, 0.5294, 0.8991], ["O", 0.6297, 0.3072, 0.3408], ["Sc", 0.6362, 0.9478, 0.1418], ["O", 0.8246, 0.3634, 0.4969], ["O", 0.2857, 0.0023, 0.6125], ["Sc", 0.8575, 0.0386, 0.6096], ["O", 0.7137, 0.9757, 0.9556], ["Sc", 0.2922, 0.115, 0.7682], ["Sc", 0.2942, 0.5175, 0.8466], ["O", 0.5769, 0.3723, 0.0686], ["O", 0.4709, 0.8881, 0.7787], ["O", 0.325, 0.6504, 0.9906], ["O", 0.3486, 0.321, 0.2233], ["Sc", 0.2991, 0.8298, 0.7005], ["Sc", 0.4635, 0.2144, 0.3174], ["O", 0.722, 0.8923, 0.6051], ["O", 0.8518, 0.2587, 0.2283], ["O", 0.7024, 0.148, 0.5639], ["O", 0.1021, 0.3313, 0.1597], ["Sc", 0.3956, 0.67, 0.38], ["Sc", 0.824, 0.7303, 0.572], ["O", 0.8049, 0.7804, 0.3881], ["O", 0.7952, 0.8203, 0.1311], ["O", 0.9458, 0.243, 0.9843], ["Sc", 0.2106, 0.4222, 0.3133], ["Sc", 0.8893, 0.9213, 0.2605], ["O", 0.589, 0.6398, 0.0861], ["Sc", 0.1224, 0.1073, 0.5226], ["Sc", 0.9868, 0.492, 0.0321], ["O", 0.7402, 0.0261, 0.3001], ["O", 0.6755, 0.1954, 0.8515], ["O", 0.1043, 0.4684, 0.8901], ["Sc", 0.6751, 0.6861, 0.2477], ["O", 0.2737, 0.7719, 0.5193], ["O", 0.3027, 0.822, 0.2809], ["O", 0.1551, 0.4895, 0.6593], ["O", 0.0538, 0.6077, 0.1559], ["O", 0.341, 0.39, 0.9784], ["O", 0.6671, 0.6194, 0.5958], ["O", 0.4043, 0.263, 0.4883], ["Sc", 0.1682, 0.9463, 0.2407], ["Sc", 0.0503, 0.288, 0.8117], ["Sc", 0.8242, 0.8088, 0.9211], ["Sc", 0.2518, 0.2604, 0.0697], ["O", 0.1954, 0.945, 0.822], ["O", 0.5739, 0.8366, 0.2741], ["O", 0.9019, 0.7724, 0.7428], ["O", 0.006, 0.0549, 0.1599], ["O", 0.3881, 0.3934, 0.7373], ["O", 0.9305, 0.4071, 0.7155], ["O", 0.0349, 0.8242, 0.3085], ["O", 0.6788, 0.4281, 0.8073], ["O", 0.3061, 0.5213, 0.4662], ["Sc", 0.9578, 0.6461, 0.3089], ["Sc", 0.282, 0.3655, 0.5798], ["Al", 0.5322, 0.193, 0.5688], ["Sc", 0.5197, 0.3201, 0.8989], ["O", 0.2235, 0.053, 0.3819], ["O", 0.4833, 0.9052, 0.0224], ["O", 0.4773, 0.1467, 0.7147], ["O", 0.3165, 0.5697, 0.229], ["O", 0.1711, 0.2221, 0.6764], ["O", 0.4252, 0.1403, 0.9429], ["Sc", 0.8319, 0.1162, 0.9062], ["Sc", 0.6362, 0.9257, 0.4285], ["O", 0.417, 0.6634, 0.7322], ["O", 0.7889, 0.5364, 0.2989], ["Sc", 0.6668, 0.4692, 0.4502], ["Sc", 0.3515, 0.9403, 0.452], ["Sc", 0.9962, 0.5899, 0.7633], ["Sc", 0.7222, 0.3811, 0.1876], ["O", 0.1367, 0.3082, 0.4559], ["O", 0.4989, 0.8138, 0.5039], ["O", 0.0751, 0.535, 0.3898], ["O", 0.8969, 0.1681, 0.7418]]}, "run_times": ["r²SCAN and HSE06 on the channel in our DFT code, 2 runs (3 to 12 atoms): 8 to 30 s each on 16 vCPUs (AMD EPYC, Intel Xeon).", "melt and quench of the film with PET-MAD, 16 runs (132 atoms): 1,525 to 1,993 s each on 4 vCPUs (AMD EPYC).", "relaxation of the sheet on the film with PET-MAD and D3, 16 runs (168 atoms): 398 to 735 s each on 4 vCPUs (AMD EPYC).", "r²SCAN+rVV10 relaxation of the stack in our DFT code, 16 runs (168 atoms): 62 to 226 s each on 16 vCPUs (AMD EPYC, Intel Xeon).", "melt, quench and vibrations of the glass with PET-MAD, on its energy's gradient, 6 runs (105 atoms): 2,249 to 2,988 s each on 4 vCPUs (Intel Xeon).", "r²SCAN relaxation of the glass in our DFT code, 6 runs (105 atoms): 82 to 464 s each on 16 vCPUs (AMD EPYC, Intel Xeon).", "levels of the glass in our DFT code, once with HSE06 and twice with dielectric-dependent PBE0, 6 runs (105 atoms): 220 to 344 s each on 16 vCPUs (AMD EPYC)."]}